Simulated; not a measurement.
{"formula": "HgGa4As4S", "space_group": "R3m", "property": "Seebeck coefficient against doping and temperature", "of": {"carriers": "holes"}, "method": {"name": "Boltzmann equation at a constant relaxation time, on HSE06's bands with spin–orbit coupling, as our own script fitted them to its levels and r²SCAN's", "program": "The DFT code and BoltzTraP2 26.3.1", "known_error": "In our tests on 16 doped crystals with gaps under 1 eV in r²SCAN, it missed 66 measured coefficients by 20 μV/K in the median, and nine in ten by under 70. Our checks add no k-points between the lines that a note describes, so a value can occasionally be off by several times what they show, above all where many bands cross near an edge, as in a supercell."}, "notes": ["Each mass is that of one parabolic band with as many holes and the same conductivity or Seebeck coefficient.", "The values without an axis are for grains of all orientations side by side.", "While one sign of carrier conducts, the coefficient depends on how the relaxation time changes with energy, and not on its length. The second set of values has scattering in proportion to the density of states, which in doped crystals missed measurements by more, nearly always falling short, and sometimes had the wrong sign.", "Doping only moves the Fermi level in the static crystal's bands, which is crude at 10²¹ per cm³. Phonon drag and polarons are left out, and whether the crystal can be so doped or so heated isn't calculated."], "caution": "The crystal's structure or ground state is in some doubt; see the notes after the results.", "values": {"net_doping_per_cm3": [1e+18, 1e+19, 1e+20, 1e+21], "seebeck_coefficient_microvolt_per_K": {"300 K": [350, 181, 82, 38], "600 K": [496, 307, 158, 73], "900 K": [585, 394, 222, 104]}, "seebeck_coefficient_with_scattering_by_density_of_states_microvolt_per_K": {"300 K": [257, 86, 29, 13], "600 K": [382, 193, 66, 28], "900 K": [412, 270, 112, 44]}, "seebeck_coefficient_by_axis_microvolt_per_K": {"a": {"300 K": [348, 179, 80, 34], "600 K": [492, 303, 153, 67], "900 K": [579, 387, 214, 97]}, "c": {"300 K": [377, 202, 99, 54], "600 K": [535, 345, 194, 99], "900 K": [632, 448, 272, 130]}}, "conductivity_over_relaxation_time_1e18_per_ohm_m_s": {"300 K": [0.088, 0.74, 4.7, 37], "600 K": [0.058, 0.55, 4.5, 37], "900 K": [0.048, 0.47, 4.3, 37]}, "conductivity_over_relaxation_time_by_axis_1e18_per_ohm_m_s": {"a": {"300 K": [0.12, 1.0, 6.4, 45], "600 K": [0.079, 0.75, 6.0, 45], "900 K": [0.063, 0.62, 5.6, 44]}, "c": {"300 K": [0.019, 0.18, 1.4, 21], "600 K": [0.016, 0.16, 1.5, 22], "900 K": [0.017, 0.16, 1.7, 22]}}, "undoped_seebeck_coefficient_microvolt_per_K": {"600 K": -625, "900 K": -430}, "undoped_seebeck_coefficient_with_scattering_by_density_of_states_microvolt_per_K": {"600 K": -852, "900 K": -567}, "undoped_seebeck_coefficient_by_axis_microvolt_per_K": {"a": {"600 K": -526, "900 K": -365}, "c": {"600 K": -845, "900 K": -570}}, "undoped_conductivity_over_relaxation_time_1e18_per_ohm_m_s": {"600 K": 0.00013, "900 K": 0.0065}, "undoped_conductivity_over_relaxation_time_by_axis_1e18_per_ohm_m_s": {"a": {"600 K": 0.00013, "900 K": 0.0066}, "c": {"600 K": 0.00012, "900 K": 0.0062}}, "undoped_carriers_of_each_sign_per_cm3": {"600 K": 320000000000000.0, "900 K": 1.9e+16}, "fermi_level_below_the_valence_band_top_eV": {"300 K": [-0.04, 0.03, 0.15, 0.43], "600 K": [-0.16, -0.03, 0.12, 0.42], "900 K": [-0.31, -0.13, 0.08, 0.4]}, "conductivity_mass_in_electron_masses": {"300 K": [0.32, 0.38, 0.6, 0.76], "600 K": [0.49, 0.51, 0.62, 0.76], "900 K": [0.59, 0.6, 0.66, 0.77]}, "seebeck_mass_in_electron_masses": {"300 K": [0.33, 0.38, 0.61, 1.3], "600 K": [0.51, 0.54, 0.71, 1.3], "900 K": [0.7, 0.71, 0.83, 1.3]}, "highest_power_factor_over_relaxation_time_1e10_W_per_m_K2_s": {"300 K": 5.3, "600 K": 20, "900 K": 40}, "doping_at_that_power_factor_per_cm3": {"300 K": 1e+21, "600 K": 1e+21, "900 K": 1e+21}, "seebeck_coefficient_at_that_power_factor_microvolt_per_K": {"300 K": 38, "600 K": 73, "900 K": 104}, "with_a_coefficient_of_at_least_100_microvolt_per_K": {"highest_power_factor_over_relaxation_time_1e10_W_per_m_K2_s": {"300 K": 3.0, "600 K": 16}, "doping_at_that_power_factor_per_cm3": {"300 K": 6e+19, "600 K": 4e+20}, "seebeck_coefficient_at_that_power_factor_microvolt_per_K": {"300 K": 100, "600 K": 101}}, "gap_of_these_bands_eV": 1.01}, "structure": {"cell": {"a": 4.024, "c": 49.834}, "sites": [["Hg", "3a", 0, 0, 0], ["Ga", "3a", 0, 0, 0.1982], ["Ga", "3a", 0, 0, 0.4004], ["Ga", "3a", 0, 0, 0.5968], ["Ga", "3a", 0, 0, 0.7993], ["As", "3a", 0, 0, 0.0511], ["As", "3a", 0, 0, 0.2475], ["As", "3a", 0, 0, 0.4497], ["As", "3a", 0, 0, 0.8486], ["S", "3a", 0, 0, 0.6426]], "relaxed_in": "r²SCAN", "starting_structure": "a calculated one, made by putting other elements into a structure from the Materials Project or the Crystallography Open Database and relaxing it with the learned potential PET-OMat"}, "ground_state": {"method": "r²SCAN", "program": "dft", "energy_above_hull_meV_per_atom": 13, "magnetic_order": "none"}, "notes_on_the_results": {"notes": ["The bands are r²SCAN's, corrected by a fit to HSE06's own levels at 34 k-points. Near the edges the fit misses a point that is left out of it by about 2 meV, on average.", "The bands have a gap of 1.01 eV, against a gap of 0.59 eV in r²SCAN with spin–orbit coupling.", "The sums count the calculated bands' states within 1.2 eV of the band edges, with BoltzTraP2's limit on the Fermi function's argument (fd._FD_XMAX) set to 60. For the second set, our script finds the mean squared velocity at each energy in bins of 0.005 meV, on up to eight randomly shifted k-meshes.", "BoltzTraP2 interpolated the bands from 619 k-points that symmetry leaves distinct, and misses further points near the edges by about 1 meV. The crystal's lattice planes lie up to 16.6 Å apart, so each k-point near a band edge was put on a line of 16 across the zone, at right angles to those planes. As a check, the sums were repeated with lines of half as many, and with a Fourier series that is smoother from one line to the next, each time with other random shifts. That changes the given tables of Seebeck coefficients and conductivities by 4% or less, with a coefficient's size taken as at least 86 μV/K and at most 500.", "At 900 K and light doping, the undoped crystal's own electrons and holes shrink the second set's values. Those values then hang on the gap.", "The undoped values hang on the gap, and the coefficient above all on the assumption that electrons and holes have the same relaxation time. At 600 and 900 K they hold only for a perfect crystal, since a real one's defects can outnumber so few carriers. At 300 K so few carriers cross the gap that they aren't given.", "The highest power factor is sought among the dopings of 10¹⁷ to 10²¹ per cm³ that give the coefficient the carriers' own sign, and leave the Fermi level within 0.5 eV of the gap. At 300, 600 and 900 K it is still rising at one of those limits. At 300 and 600 K its coefficient is under 100 μV/K in size, so the carriers' own conduction of heat would leave a poor thermoelectric.", "The remaining notes are on the crystal's structure and ground state.", "Without spin–orbit coupling, a narrow gap in r²SCAN of a compound of Sb, Te, Hg or Tl can be too wide as well as too narrow."]}, "run_times": {"this_property": ["r²SCAN+SOC single point with band energies, 11 runs (10 atoms, 100 k-points): from 12 s (bands at 3 k-points) to 2.0 min (bands at 103 k-points) on 16 vCPUs, summing to 12 min.", "Gaussian-process model of a hybrid's correction to the bands, 3 runs: 1 to 2 s each on 4 vCPUs (AMD EPYC), summing to 4 s.", "HSE06+SOC single point with band energies, 2 runs (10 atoms, 16 k-points, light settings): 2.4 min (bands at 12 k-points) and 5.7 min (bands at 18 k-points) on 16 vCPUs (AMD EPYC).", "BoltzTraP2, band interpolation and Boltzmann transport, 3 runs (10 atoms, 24 bands): from 38 s (323 irreducible k-points) to 45 s (619 irreducible k-points) on 4 vCPUs (AMD EPYC), summing to 2.1 min.", "Together these used 5.4 vCPU-hours."]}}